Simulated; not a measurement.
{"formula": "K4CdV5O15Cl", "space_group": "P4", "property": "effective masses", "method": {"name": "r²SCAN without spin–orbit coupling or phonons, as the bare bands' conductivity masses, averaged over each edge's carriers at 300 K", "program": "The DFT code and BoltzTraP2 26.3.1"}, "notes": ["A carrier's mass is the harmonic mean over directions.", "The distance to the next band is the least at one k-point, among the states within 0.1 eV of the edge.", "Values are capped at 50 mₑ. A heavier mass is only rough, and the interpolation's noise can make it far too light.", "The remaining notes are on the crystal's structure and ground state.", "In our tests on thirteen oxides of pentavalent V, the gap in r²SCAN was from 13% narrower than the measured one to 30% wider, and more often wider."], "caution": "Some of these results are doubtful; see the notes after them.", "values": {"electron_mass_mₑ": 11, "electron_masses_by_direction_mₑ": {"in the ab plane": 7.5, "along c": "over 50"}, "electron_density_of_states_mass_mₑ": 10, "effective_density_of_conduction_states_at_300_K_per_cm3": 8.1e+20, "conduction_bottom_at": "Z", "distance_to_the_next_conduction_band_eV": 1.02, "hole_mass_mₑ": 4.9, "hole_masses_by_direction_mₑ": {"in the ab plane": 9.7, "along c": 2.5}, "hole_density_of_states_mass_mₑ": 9.2, "effective_density_of_valence_states_at_300_K_per_cm3": 7e+20, "valence_top_at": "A", "distance_to_the_next_valence_band_eV": 0.0}, "structure": {"cell": {"a": 9.086, "c": 5.341}, "sites": [["K", "4d", 0.1647, 0.3258, 0], ["Cd", "1a", 0, 0, 0.4142], ["V", "1b", 0.5, 0.5, 0.4506], ["V", "4d", 0.1441, 0.6158, 0.4774], ["O", "1b", 0.5, 0.5, 0.7472], ["O", "2c", 0, 0.5, 0.3564], ["O", "4d", 0.1239, 0.7879, 0.3736], ["O", "4d", 0.1435, 0.6124, 0.7836], ["O", "4d", 0.3074, 0.543, 0.3558], ["Cl", "1a", 0, 0, 0.899]], "relaxed_in": "r²SCAN", "starting_structure": "a measured one from the Crystallography Open Database"}, "ground_state": {"method": "r²SCAN", "program": "dft", "energy_above_hull_meV_per_atom": 0, "magnetic_order": "none"}, "notes_on_the_results": {"notes": ["Electrons, whose edge lies at Z: 7.47 mₑ in the ab plane and 2000 along c, with a harmonic mean of 11.2. Their density-of-states mass, with all bands and valleys, is 10.2 mₑ. At the edge's own wavevector, the next band lies 1.20 eV higher. Among the states within 0.1 eV of the edge, that vertical distance falls to about 1.02 eV."], "on_the_method": {"known_error": "We have no test on bands as narrow as its electrons' and holes', whose masses depend strongly on the functional, and whose real carriers often hop as small polarons."}}, "run_times": {"this_property": ["r²SCAN single point with band energies, 5 runs (26 atoms, 24 k-points): from 17 s (bands at 26 k-points) to 76 s (bands at 320 k-points) on 16 vCPUs (AMD EPYC), summing to 4.2 min.", "BoltzTraP2, band interpolation and Boltzmann transport (26 atoms, 6 bands, 305 irreducible k-points): 2 s on 4 vCPUs (AMD EPYC).", "Together these used 67 vCPU-minutes."]}}